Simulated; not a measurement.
{"material": "amorphous Sb₁₆Se₅₀Te₃₄", "nominal_atomic_percent": {"Sb": 16.0, "Se": 50.0, "Te": 34.0}, "how_its_cells_were_made": "A learned potential (a NEP) cooled 6 melts of about 100 atoms (starting temperature 1200 K) at 0.7 K/ps, under 0.3 GPa, and another, PET-MAD, annealed them. VASP, in r²SCAN+rVV10 without spin, then relaxed each glass's atoms and volume at 0 K. The melts were cooled under a load, which was chosen to bring six trial glasses near their measured densities. So fast a quench leaves more disorder than a real glass has, and the composition may really crystallise or unmix.", "cell": "Number 6 of 6. One cell's values scatter about the glass's.", "atoms_in_the_cell": {"Sb": 16, "Se": 50, "Te": 34}, "structure": {"method": "A learned potential's quench, last relaxed in r²SCAN+rVV10 by our DFT code.", "cubic_cell_side_angstrom": 14.739, "positions_angstrom": {"Sb": [[0.38, 3.0, 2.34], [0.23, 3.57, 6.53], [3.96, 4.79, 13.58], [3.44, 7.1, 3.74], [9.69, 6.96, 10.09], [12.27, 2.05, 9.53], [8.77, 3.44, 7.16], [6.58, 8.98, 11.97], [3.1, 7.93, 10.98], [0.02, 4.46, 10.64], [11.81, 4.34, 4.39], [12.27, 13.7, 2.43], [11.23, 1.04, 5.72], [6.02, 9.87, 2.88], [9.11, 12.24, 0.76], [10.66, 0.46, 13.43]], "Se": [[7.89, 0.34, 11.02], [13.97, 5.51, 8.18], [6.49, 14.22, 9.18], [11.02, 11.15, 2.21], [11.41, 5.06, 1.9], [1.59, 7.39, 0.23], [4.82, 7.88, 1.69], [0.88, 12.82, 13.89], [9.03, 0.83, 7.1], [5.27, 8.54, 9.6], [0.83, 9.89, 9.23], [13.05, 1.67, 3.21], [3.47, 5.3, 11.05], [5.33, 2.6, 13.16], [2.61, 4.77, 6.69], [0.17, 2.11, 9.49], [10.81, 13.46, 4.61], [8.46, 2.99, 3.28], [14.25, 5.2, 4.55], [9.29, 4.01, 13.77], [10.14, 12.65, 13.15], [10.94, 7.18, 13.13], [4.37, 9.75, 4.9], [1.71, 3.4, 13.48], [6.21, 3.5, 7.43], [1.79, 2.05, 4.37], [13.01, 0.9, 14.46], [10.55, 6.46, 5.35], [4.19, 8.75, 13.15], [13.15, 0.17, 7.28], [8.2, 6.83, 7.88], [7.6, 2.63, 10.86], [12.42, 3.94, 11.49], [6.96, 1.22, 4.06], [9.42, 3.59, 9.71], [0.6, 13.42, 9.82], [6.21, 11.62, 11.51], [9.83, 0.01, 1.33], [12.35, 14.18, 11.21], [3.05, 4.84, 2.16], [11.98, 4.01, 7.69], [1.09, 7.76, 2.52], [6.36, 13.42, 1.33], [7.91, 8.42, 3.97], [2.11, 13.71, 2.86], [10.86, 9.78, 6.88], [3.01, 0.8, 7.7], [8.93, 9.38, 10.65], [7.63, 9.23, 14.42], [5.31, 13.58, 4.95]], "Te": [[14.09, 6.37, 14.2], [6.06, 10.4, 7.01], [7.43, 12.2, 5.44], [3.4, 0.08, 11.75], [14.18, 7.57, 11.76], [0.35, 10.5, 12.83], [14.49, 0.04, 12.49], [11.91, 8.4, 4.48], [6.59, 6.48, 4.92], [4.27, 1.78, 9.66], [4.4, 12.67, 14.67], [0.01, 13.13, 4.33], [7.62, 11.9, 9.38], [11.93, 8.5, 8.78], [4.19, 13.26, 7.3], [12.26, 12.32, 7.27], [4.12, 3.27, 3.82], [6.02, 5.83, 8.82], [0.63, 8.53, 5.71], [13.48, 11.52, 9.83], [6.8, 4.85, 2.65], [0.05, 10.46, 3.43], [7.2, 6.05, 12.01], [11.05, 9.75, 13.03], [7.33, 2.78, 0.07], [1.88, 1.41, 0.4], [2.97, 12.45, 10.45], [13.04, 10.43, 0.11], [1.86, 10.61, 7.05], [5.24, 1.01, 2.15], [11.99, 7.55, 1.72], [2.67, 11.41, 1.75], [1.81, 6.82, 7.95], [8.57, 6.74, 14.4]]}}, "density": {"method": "The volume that VASP's r²SCAN+rVV10 gave after the learned potential's quench.", "known_error": "It was about 4% under the measured density in 32 chalcogenide glasses and films.", "g_per_cm3": 5.31}, "thermal_conductivity": {"method": "Calculated by the harmonic theory of Allen and Feldman, in r²SCAN+rVV10 without spin, by our plane-wave PAW DFT code. That relaxed the cell's atoms again at its volume, to 0.003 eV/Å, and found its force constants by perturbation theory, at 300 eV and Γ. They were interpolated to 4×4×4 wavevectors. The long-ranged forces of the Born charges are left out in this cell, where the filled and empty levels at that k-point, which may be a defect's, lie within 0.5 eV, and the levels there are smeared by 0.05 eV. A mode's diffusivity sums its couplings to the others by the heat flux, and we gave that sum's delta function a Gaussian's standard deviation of 0.31 meV, which is four spacings of the lower half of the modes. The modes have Bose–Einstein statistics, and the structure is frozen at every temperature. Anharmonicity, the long free paths of sound waves, any electrons' heat and a film's interfaces are left out.", "known_error": "It usually reads low, and it failed its check on changes. For about 35 chalcogenide glasses and films at room temperature, it gave a median of about 0.75 of the measured value, and 0.6 to 1.15 for eight in ten. Most bulk selenides read about 0.7, as did Ge₂Sb₂Te₅, the best-measured film, while one laboratory's films and two Te-rich glasses mostly read high. It followed the changes among bulk Ge–Ga–Se glasses, but among like tellurides it did worse than assuming none. Other temperatures are unchecked, and many such glasses soften or crystallise below 600 K.", "cautions": ["Some of these results are doubtful; see the notes after them."], "at_300_k_w_per_m_k": 0.14, "along_x_y_and_z_at_300_k_w_per_m_k": [0.12, 0.162, 0.139], "by_temperature_w_per_m_k": {"100 K": 0.13, "150 K": 0.136, "200 K": 0.138, "250 K": 0.14, "300 K": 0.14, "400 K": 0.141, "500 K": 0.141, "600 K": 0.141}, "notes_on_the_results": {"cautions": ["In this cell, some interpolated modes away from Γ are imaginary, and are left out."]}}, "run_times": ["r²SCAN+rVV10 relaxation, perturbation theory and Allen–Feldman sums in our DFT code (100 atoms): 1,184 s on 16 vCPUs (AMD EPYC)."]}